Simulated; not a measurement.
{"formula": "RaMgCr2O8", "space_group": "P-3m1", "property": "relaxed structure and formation energy", "method": {"name": "r²SCAN", "program": "our DFT code", "known_error": "On oxides and halides in our tests, it missed measured formation enthalpies by 0.07 eV per atom and volumes by 1% on average."}, "notes": ["DFT took every step of the relaxation. No distortion of lower symmetry was looked for, except any that an order of spins or orbitals brings, so the crystal may be unstable against one.", "The values with spin–orbit coupling rest on a further run, with no atom moved. All the others leave it out.", "The hull is built from a list of measured and predicted phases of these elements, in the same method. Most of those were relaxed by a learned potential and then loosely by DFT, which in a few left the potential's cell as it was.", "In our tests the cohesive energies of 22 transition metals missed by 0.4 eV per atom on average, and a compound carries its elements' errors in proportion.", "A label such as O1 counts that element's sites, in the structure's order.", "Our list of phases has no other structure of this formula, so none was compared.", "Nearly all the compounds of Ra from which the hull is built are copies of like elements' compounds, so a missing competing phase is likelier than usual.", "Radium has no stable isotope, so this crystal is radioactive.", "In a chromate or an alkali metal's vanadate, the gap in r²SCAN can be too wide, as four were by 15 to 23% in our tests."], "values": {"formation_energy_eV_per_atom": -2.412, "energy_above_hull_meV_per_atom": 4, "cohesive_energy_eV_per_atom": 5.15, "band_gap_eV": 2.88, "gap_is_direct": true, "least_direct_gap_eV": 2.88, "density_g_per_cm3": 4.17, "volume_Å3_per_atom": 15.99, "magnetic_order": "none", "formation_energy_with_spin_orbit_eV_per_atom": -2.411, "band_gap_with_spin_orbit_eV": 2.88, "least_direct_gap_with_spin_orbit_eV": 2.88, "dimensions_of_bonding": 3, "is_polar": false, "nearest_neighbours_Å": {"Cr–O": 1.63, "Mg–O": 2.06, "Ra–O": 2.9}, "neighbours": {"Ra": "12 O (6 at 2.90 and 6 at 3.16 Å)", "Mg": "6 O at 2.06 Å [MgO₆ octahedron, angles 84 to 96°]", "Cr": "4 O (1 at 1.63 and 3 at 1.64 Å) [CrO₄ tetrahedron]", "O1": "1 Cr at 1.63 Å and 3 Ra at 3.16 Å", "O2": "1 Cr at 1.64 Å, 1 Mg at 2.06 Å and 1 Ra at 2.90 Å"}, "shortest_distances_of_other_pairs_Å": {"Mg–Cr": 3.63, "Ra–Cr": 3.69, "Ra–Mg": 3.72}, "lowest_mixture_of_other_formulas": [{"formula": "MgCrO4", "space_group": "Cmcm", "share_of_atoms": 0.5, "formation_energy_eV_per_atom": -2.278, "structure_is_from": "the Materials Project"}, {"formula": "RaCrO4", "space_group": "Pnma", "share_of_atoms": 0.5, "formation_energy_eV_per_atom": -2.555, "structure_is_by_analogy": true}], "energy_above_that_mixture_meV_per_atom": 4}, "structure": {"cell": {"a": 5.46, "c": 7.433}, "sites": [["Ra", "1a", 0, 0, 0], ["Mg", "1b", 0, 0, 0.5], ["Cr", "2d", "1/3", "2/3", 0.2573], ["O", "2d", "1/3", "2/3", 0.0377], ["O", "6i", 0.1687, 0.8313, 0.3256]], "relaxed_in": "r²SCAN", "before_relaxation": {"source": "a guess, made by putting other elements into another crystal's structure, with its cell estimated from like compounds, by learned potentials and a fit to DFT's volumes", "space_group": "P-3m1", "cell": {"a": 5.492, "c": 7.37}, "sites": [["Ra", "1a", 0, 0, 0], ["Mg", "1b", 0, 0, 0.5], ["Cr", "2d", "1/3", "2/3", 0.2482], ["O", "2d", "1/3", "2/3", 0.0227], ["O", "6i", 0.1674, 0.8326, 0.3193]]}}, "repeats": [{"of": "relaxation and ground state", "report": ["VASP relaxed RaMgCr₂O₈ again in r²SCAN, from our DFT code's structure but with its own starting spins, with VASP's own PAW files and energies of the elements. Our DFT code's values are in brackets.", "It has space group P-3m1, with a = 5.458 Å (5.460 Å), c = 7.427 Å (7.433 Å), and no atom shifted by more than 0.007 Å within the cell.", "Formation energy: −2.422 eV per atom (−2.412).", "Volume: 15.96 Å³ per atom (15.99).", "Gap: 2.86 eV (2.88)."], "run_times": {"this_calculation": ["The learned potential PET-OMat, finite-difference Hessian to precondition DFT's relaxation (12 atoms): 14 s on 4 vCPUs (Intel Xeon)."]}}], "notes_on_the_results": {"notes": ["Through its 12 O, Ra shares faces with 2 Mg, and edges with 6 Ra and 6 Cr. Through its 6 O, Mg shares faces with 2 Ra, and corners with 6 Cr. Through its 4 O, Cr shares edges with 3 Ra, and corners with 3 Mg.", "The formation energy is relative to bcc Ra, hcp Mg, antiferromagnetic bcc Cr and O₂ molecules.", "The relaxed crystal is itself among the listed phases, one built by analogy with a form of BaMgCr₂O₈.", "No moments survive from a start with parallel spins.", "The band gap is direct, at Γ."]}, "run_times": {"relaxation_and_ground_state": ["Our DFT code, r²SCAN single point, 3 runs (12 atoms): from 8 s (36 k-points) to 33 s (75 k-points, spin-polarised) on 4 vCPUs (Intel Xeon), summing to 52 s.", "Our DFT code, r²SCAN relaxation (12 atoms, 75 k-points, 6 steps): 35 s on 4 vCPUs (Intel Xeon).", "Our DFT code, r²SCAN single point with band energies, 2 runs (12 atoms, 75 k-points): 9 s (bands at 7 k-points) and 14 s (bands at 38 k-points) on 4 vCPUs (Intel Xeon).", "Our DFT code, r²SCAN+SOC single point with band energies (12 atoms, 36 k-points, bands at 8 k-points): 47 s on 4 vCPUs (Intel Xeon).", "Together these used 10 vCPU-minutes."]}}